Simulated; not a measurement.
{"formula": "YHfPd6", "space_group": "P4/mmm", "property": "optical response and colour of a metal", "method": {"name": "r²SCAN", "program": "dft", "known_error": "In our tests on 21 metals, its reflectance near 633 nm missed the measured one by 4 percentage points in the median, but by 19 to 28 in copper, TiN and AuAl₂, and in an earlier test by 38 in VN."}, "notes": ["The spectrum is that of independent particles, without local fields or spin–orbit coupling. The free electrons' damping isn't calculated, but taken as 0.1 eV. The transitions between bands are smeared by 0.1 eV, and their lifetimes, which would smooth peaks and dips, are left out.", "A reflectance is a flat surface's at normal incidence, and the colour is that of its mirror reflection in daylight. They and ε are means over polarisations. The film is free-standing and has that mean ε, and the sunlight is AM1.5G. The sphere is far smaller than the wavelength, and a value for a range is a mean over photon energy.", "The lowest plasmon is taken as the first energy at which ε₁ rises through zero with an ε₂ under 2, or under 5 if that zero is sharp. The strongest peak of energy loss can lie far higher. Over 8 eV ε₁ often grazes zero, so the plasmon can be many eV wide, and another zero could have counted. Its energy hasn't been tested against measurement."], "values": {"unscreened_plasma_energy_of_free_electrons_eV": 3.94, "least_unscreened_plasma_energy_over_polarisations_eV": 3.87, "polarisation_of_plasmon_and_onset": "none, as they are those of the mean ε", "lowest_plasmon_eV": 9.38, "interband_onset_eV": null, "reflectance_percent": {"450 nm": 64, "550 nm": 59, "633 nm": 55, "650 nm": 54}, "permittivity_at_633_nm": {"ε1": 31, "ε2": 25}, "interband_ε2": {"0.5 eV": 5.2, "0.75 eV": 4.6, "1 eV": 5.8, "1.25 eV": 1.7, "1.5 eV": 5.0, "2 eV": 27, "3 eV": 23, "5 eV": 9.2}, "colour_CIELAB": {"L*": 81, "a*": -1, "b*": -4, "C*": 4}, "sunlight_absorbed_by_an_opaque_piece_percent": 49, "daylight_through_a_10_nm_film_percent": 11, "width_of_hyperbolic_range_eV": 0.0, "absorption_of_a_small_sphere_in_water_um2_per_um3": {"400 to 700 nm": 7.0, "700 to 1350 nm": 2.3}, "mean_interband_ε2_from_800_to_2500_nm": 4.2}, "structure": {"cell": {"a": 4.034, "c": 8.082}, "sites": [["Y", "1a", 0, 0, 0], ["Hf", "1b", 0, 0, 0.5], ["Pd", "1c", 0.5, 0.5, 0], ["Pd", "1d", 0.5, 0.5, 0.5], ["Pd", "4i", 0, 0.5, 0.2612]], "relaxed_in": "r²SCAN", "starting_structure": "a calculated one, made by putting other elements into a structure from the Materials Project or the Crystallography Open Database and relaxing it with the learned potential PET-OMat"}, "ground_state": {"method": "r²SCAN", "program": "dft", "energy_above_hull_meV_per_atom": 0, "magnetic_order": "none"}, "notes_on_the_results": {"notes": ["The free electrons' plasma energy is 3.94 eV (4.0 across c and 3.9 along c). The mean ε₁ first rises through zero at 0.77 eV, but with an ε₂ of 8.7 that is too damped to count as a plasmon. The lowest zero that is sharp, or has little loss, is the plasmon at 9.38 eV.", "Up to 8 eV, the mean ε₂ of the transitions between bands has local peaks of 8.8 at 0.9 eV, 37 at 2.5 eV and 15 at 4.1 eV. It is already over 1 at 0.3 eV, the lowest energy that is looked at, so no onset is given. A clear window, in which it stays under 1 just above the plasmon, is looked for only where the plasmon lies under 5 eV.", "Between 0.5 and 5 eV, a small sphere of it in water absorbs with its most prominent peak at 0.73 eV, where its cross-section for each volume is 9.9 μm² per μm³ and ε is −3.7 + 7.2i. By 5 eV that cross-section has risen further, to 56. The sphere's plasmon needs ε₁ near −3.5 and a small ε₂.", "From 2.64 eV to 2.70 eV, ε₁ is negative for one polarisation and positive for another. But to count as hyperbolic it has to be larger in size than ε₂ in both, and no such range is 0.05 eV wide. Within that stretch it comes nearest at 2.66 eV, where ε is −2.3 + 38i across c and 2.3 + 34i along c."]}, "run_times": {"this_property": ["r²SCAN single point with independent-particle optics (8 atoms, 486 k-points, 153 bands, k·p interpolation between the k-points): 2.1 min on 4 vCPUs (AMD EPYC)."]}}